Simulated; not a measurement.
{"formula": "KNaZrS3", "space_group": "C2/c", "property": "orbital make-up of the electronic states", "method": {"name": "r²SCAN+rVV10, with Löwdin's projections of the states", "program": "our DFT code", "known_error": "In our tests on 61 crystals, our DFT code and VASP agreed within 0.05 eV on a centre and 1 point on a share nine times in ten, but another choice of orbitals often changes a share by 10 to 60% of itself, and typically moves a centre by 0.1 eV, or by 0.3 for an early metal's d and 0.7 for a metal's p."}, "notes": ["Our DFT code projects the states on free atoms' orbitals, made orthogonal by Löwdin's method, and our own script averages over energy, so counts and shares are approximate.", "A shell's centre is the mean energy of the middle 80% of its filled states, over all its element's atoms, and its marks are the means around their 10% and 90% points. Its count includes its share of the bonds, so a formally empty shell has one too.", "Energies are from the valence-band top, and states are counted down to −17 eV. A shell may have gaps between its marks, so its centre is a mean and needn't be a level. Weight in a distant band can pull a mark far out, and the centre too.", "The shares of the highest filled and the lowest empty state are means over any states that are degenerate with them. Those within 0.3 eV can differ, since a flatter band nearby can outweigh that state.", "The rest of the states lies in shells that aren't named, such as most elements' outer s, or in no orbital, as between the atoms. Most metals' empty p shells aren't projected on, so their neighbours' counts and shares take in part of that weight.", "The remaining notes are on the crystal's structure and ground state.", "The gap in r²SCAN+rVV10 is typically 20 to 30% too narrow, by our tests."], "values": {"filled_shells": {"K 3p": {"electrons_per_atom": 6.0, "centre_eV": -12.96, "lower_mark_eV": -13.0, "upper_mark_eV": -12.9}, "Zr 4d": {"electrons_per_atom": 2.7, "centre_eV": null, "lower_mark_eV": null, "upper_mark_eV": -1.1}, "S 3p": {"electrons_per_atom": 4.9, "centre_eV": -1.68, "lower_mark_eV": -3.0, "upper_mark_eV": -0.4}}, "shares_within_0.3_eV_of_the_valence_band_top_percent": {"S 3p": 95, "Zr 4d": 3, "the rest": 3}, "shares_within_0.3_eV_of_the_conduction_band_bottom_percent": {"Zr 4d": 74, "S 3p": 16, "the rest": 10}, "shares_of_the_highest_filled_state_percent": {"S 3p": 98, "Zr 4d": 1, "the rest": 1}, "shares_of_the_lowest_empty_state_percent": {"Zr 4d": 73, "S 3p": 15, "the rest": 12}}, "structure": {"cell": {"a": 6.92, "b": 13.68, "c": 6.751, "beta": 103.06}, "sites": [["K", "4e", 0, 0.2468, 0.25], ["Na", "4e", 0, 0.924, 0.25], ["Zr", "4e", 0, 0.555, 0.25], ["S", "4e", 0, 0.728, 0.25], ["S", "8f", 0.234, 0.4543, 0.5015]], "relaxed_in": "r²SCAN+rVV10", "starting_structure": "a calculated one, made by putting other elements into a structure from the Materials Project or the Crystallography Open Database and relaxing it with the learned potential PET-OMat"}, "ground_state": {"method": "r²SCAN+rVV10", "program": "our DFT code", "energy_above_hull_meV_per_atom": 57, "magnetic_order": "none"}, "notes_on_the_results": {"notes": ["Part of Zr 4d lies far down, among the s bands, which pull its lower mark down to −8.9 eV, and can pull its centre too, which comes out at −2.68 eV, so neither is given as a value.", "The highest energy at which K 3p holds most of the states is −12.86 eV, and the next band begins 0.55 eV above that."]}, "run_times": {"this_property": ["Our DFT code, r²SCAN+rVV10 single point with density of states (12 atoms, 4×4×4 k-mesh, 9×9×9 k-mesh for the density of states): 41 s on 16 vCPUs (Intel Xeon)."]}}